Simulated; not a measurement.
{"formula": "CsTa3O6(SeO3)2", "space_group": "P-3m1", "property": "point defect", "of": {"defect": "Mo on Ta's site", "site": ["Ta", "2d", "1/3", "2/3", 0.3016]}, "method": {"name": "HSE06 supercell at one k-point, with the atoms held where r²SCAN left them after a search in PBEsol, and corrected for its size", "program": "VASP 6.6.1, with our DFT code for the band gap and the permittivities, and pydefect 0.10.1 for the correction"}, "notes": ["Where Mo has a partly filled d or f shell, its levels are less sure, since its structures and spins come from semilocal functionals, and a hybrid too can misplace such a shell.", "Each charge's spin was chosen at a k-point that splits degenerate levels, and in PBEsol unless another came close there, so a higher one may be the true one. Only the nearest neighbours are listed, so longer bonds may be left out.", "In such a compound of Ta, HSE06's gap may be too wide as well as too narrow, and the levels' depths err with it.", "The remaining notes are on the crystal's structure and ground state.", "In a wide-gap oxide of Ti, V, Nb, Ta, Mo or W, the gap in r²SCAN is typically 0 to 15% below the measured edge of absorption, by our tests."], "caution": "Some of these results are doubtful; see the notes after them.", "structure": {"cell": {"a": 5.549, "c": 10.662}, "sites": [["Cs", "1a", 0, 0, 0], ["Ta", "1b", 0, 0, 0.5], ["Ta", "2d", "1/3", "2/3", 0.3016], ["Se", "2d", "1/3", "2/3", 0.7501], ["O", "6i", 0.1658, 0.8342, 0.3918], ["O", "6i", 0.4925, 0.5075, 0.8233]], "relaxed_in": "r²SCAN", "starting_structure": "a measured one from the Crystallography Open Database"}, "values": {"host_band_gap_eV": 4.14, "stable_charges": [1, -2], "further_charges_may_be_stable": true, "transition_levels": [{"charges": "+1/-2", "above_valence_band_eV": 3.04, "below_conduction_band_eV": 1.1}]}, "ground_state": {"method": "r²SCAN", "program": "our DFT code", "energy_above_hull_meV_per_atom": 0, "magnetic_order": "none"}, "notes_on_the_results": {"notes": ["Charges from +2 to −3 were calculated, in a supercell of 54 atoms whose images lie 9.6 Å apart. There, at one mean-value k-point, away from Γ, VASP relaxed 23 defect structures with PBEsol, and then, with r²SCAN, the best at each charge that the defect held. A relaxation stops, often at its first step in the second functional, once it is predicted to gain under 4 meV more in the first or 8 meV in the second, and that gain is counted. One that runs out of steps may have up to 50 meV left. The size correction (after Kumagai and Oba) uses a static permittivity of 8 to 61 by axis. Of two sites it is on the one that is lowest at a charge of +1, by 0.43 eV in PBEsol. Its other charges were started only there, and on another site its levels may differ.", "VASP then ran HSE06 on seven of the defect's structures and on the perfect cell, with the atoms held. Those are the states that were stable in r²SCAN or might become so, with any other spin that lay lowest in PBEsol but that neither of the two could hold, and the hybrid hasn't tested any other charge. The valence-band top is the perfect cell's highest level, moved by r²SCAN's step from its k-point to the true top, and the gap of 4.1 eV is HSE06's by our DFT code. These values leave out spin–orbit coupling, which narrows the ground state's gap by 0.08 eV.", "The study in r²SCAN has these doubts. At a charge of +2, but for the move of the valence-band top to HSE06's, holes are bound hardly more deeply than in the perfect crystal, if at all, and may lie on the host. So that charge isn't counted. Whether a charge more positive than +1 is stable isn't known, since that turns on an energy that this method can't give. The hybrid ran only on its structures, so a level beside a charge of +2 isn't settled here either.", "A carrier is widely spread in the hybrid. In so small a cell its exchange with itself and the size correction then make its level too deep, so that isn't settled.", "A charge of +2 isn't counted, since its last carriers are probably the band's own, which only so small a cell holds near the defect.", "As the Fermi level rises through the gap, the defect's charge seems to go from +2 to +1, then −2. (+2/+1) isn't settled, and came out 0.56 eV above the valence-band top and 3.59 eV below the conduction-band bottom. (+1/−2) lies 3.04 eV above the valence-band top and 1.10 eV below the conduction-band bottom. It takes more than one electron at once, but there the charge 0 lies 0.01 eV higher and −1 lies 0.03 eV higher, so near that a negative U isn't shown.", "Counting from the valence-band top, the study from r²SCAN's energies, in the same gap, has (+2/+1) at 0.30 eV; (+1/−2) at 3.11 eV. Not all of that study's levels are settled.", "At a charge of +1, it has 6 O at 1.77 to 2.14 Å, where Ta had 6 O at 1.88 to 2.14 Å. At a charge of +2, with one unpaired electron and 66% of the atoms' spin on eight O, it has 6 O at 1.77 to 2.14 Å, where Ta had 6 O at 1.88 to 2.14 Å. At a charge of −2, with three unpaired electrons and 79% of the atoms' spin on one Mo, it has 6 O at 1.95 to 2.16 Å, where Ta had 6 O at 1.88 to 2.14 Å.", "At a charge of −2, HSE06 leaves a force of 1.0 eV/Å, net of any in the perfect cell, on an atom, so that state might gain up to some tenths of an eV by relaxing. At a charge of +2 a carrier has a wide orbital, which in so small a cell gains up to 0.15 eV too much by exchange with itself, so it may be bound that much less."], "on_the_method": {"known_error": "Twenty donors' levels were 0.13 eV from measured ones on average, but the eight deeper than 0.1 eV were 0.3 off and the worst 1.2."}}, "run_times": {"this_property": ["Our DFT code, r²SCAN single point (18 atoms, 48 k-points): 10 s on 4 vCPUs (Intel Xeon).", "Our DFT code, HSE06 single point with band energies (18 atoms, 36 k-points, bands at 1 k-point): 47 s on 16 vCPUs (AMD EPYC).", "Our DFT code, r²SCAN single point with band energies (18 atoms, 81 k-points, bands at 4 k-points): 12 s on 4 vCPUs (Intel Xeon).", "Our DFT code, r²SCAN DFPT Γ-point phonons, permittivity and Born charges with their ground state (18 atoms, 48 k-points, further k-points of its own for the field's response): 40 s on 16 vCPUs (AMD EPYC).", "pydefect, finite-size charge corrections, 33 runs: 2 to 3 s each on 4 vCPUs (AMD EPYC), summing to 82 s.", "Its runs, timed or not, include those on the perfect crystal, and the semilocal search for the defect's structures."]}}